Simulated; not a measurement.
{"formula": "Ti2Ir2BiAs", "space_group": "Pm", "property": "point defect", "of": {"defect": "Se on As's site", "site": ["As", "1b", 0.6203, 0.5, 0.39]}, "method": {"name": "HSE06 supercell at one k-point, with the atoms held where r²SCAN left them after a search in PBEsol, and corrected for its size", "program": "VASP 6.6.1, with our DFT code for the band gap and the permittivities, and pydefect 0.10.1 for the correction"}, "notes": ["Only the nearest neighbours are listed, so longer bonds may be left out.", "The remaining notes are on the crystal's structure and ground state.", "With spin–orbit coupling a gap in r²SCAN is usually too narrow, so it needn't be nearer the real one than the gap without."], "caution": "Some of these results are doubtful; see the notes after them.", "structure": {"cell": {"a": 10.539, "b": 4.289, "c": 10.606, "beta": 109.55}, "sites": [["Ti", "1a", 0, 0, 0], ["Ti", "1a", 0.2403, 0, 0.7553], ["Ti", "1a", 0.489, 0, 0.5099], ["Ti", "1a", 0.748, 0, 0.2739], ["Ti", "1b", 0.1194, 0.5, 0.3985], ["Ti", "1b", 0.3729, 0.5, 0.1353], ["Ti", "1b", 0.6128, 0.5, 0.8787], ["Ti", "1b", 0.8736, 0.5, 0.635], ["Ir", "1a", 0.0018, 0, 0.7563], ["Ir", "1a", 0.238, 0, 0.5174], ["Ir", "1a", 0.5071, 0, 0.2729], ["Ir", "1a", 0.7437, 0, 0.0078], ["Ir", "1b", 0.1239, 0.5, 0.1172], ["Ir", "1b", 0.3595, 0.5, 0.8732], ["Ir", "1b", 0.604, 0.5, 0.6242], ["Ir", "1b", 0.8728, 0.5, 0.4009], ["Bi", "1a", 0.2441, 0, 0.2622], ["Bi", "1a", 0.4926, 0, 0.0118], ["Bi", "1a", 0.7433, 0, 0.7555], ["Bi", "1b", 0.8746, 0.5, 0.1407], ["As", "1a", 0.9938, 0, 0.5134], ["As", "1b", 0.1202, 0.5, 0.8783], ["As", "1b", 0.3651, 0.5, 0.6342], ["As", "1b", 0.6203, 0.5, 0.39]], "relaxed_in": "r²SCAN", "starting_structure": "a calculated one from the Open Quantum Materials Database"}, "values": {"host_band_gap_eV": 1.24, "stable_charges": [1, 0], "further_charges_may_be_stable": true, "transition_levels": [{"charges": "+1/0", "above_valence_band_eV": 1.15, "below_conduction_band_eV": 0.1}]}, "ground_state": {"method": "r²SCAN", "program": "our DFT code", "energy_above_hull_meV_per_atom": 69, "magnetic_order": "none"}, "notes_on_the_results": {"notes": ["Charges from +1 to −1 were calculated, in a supercell of 72 atoms whose images lie 10.5 Å apart. There, at one mean-value k-point, away from Γ, VASP relaxed twelve defect structures with PBEsol, and then, with r²SCAN, the best at each charge that the defect held. A relaxation stops, often at its first step in the second functional, once it is predicted to gain under 4 meV more in the first or 8 meV in the second, and that gain is counted. One that runs out of steps may have up to 50 meV left. The size correction (after Kumagai and Oba) uses a static permittivity of 27. Of three sites it is on the one that is lowest at a charge of +1, by 0.02 and 0.12 eV in PBEsol. Its other charges were started only there, and on another site its levels may differ. Of the four sites that As has, only three were calculated.", "VASP then ran HSE06 on three of the defect's structures and on the perfect cell, with the atoms held. Those are the states that were stable in r²SCAN or might become so, and the hybrid hasn't tested any other charge. The valence-band top is the perfect cell's highest level, moved by r²SCAN's step from its k-point to the true top, and the gap of 1.2 eV is HSE06's by our DFT code. These values leave out spin–orbit coupling, which narrows the ground state's gap by 0.12 eV.", "As the Fermi level rises through the gap, the defect's charge goes from +1 to 0. (+1/0) lies 1.15 eV above the valence-band top and 0.10 eV below the conduction-band bottom. No negative state was found to be stable in the gap (though the crossing (0/−1) lies only 0.27 eV inside the conduction band).", "Counting from the valence-band top, the study from r²SCAN's energies, in the same gap, has (+1/0) at 1.08 eV.", "At a charge of +1, it has 4 Ir at 2.57 to 2.64 Å and 6 Ti at 3.04 to 3.11 Å, where As had 4 Ir at 2.55 to 2.62 Å and 6 Ti at 3.01 to 3.06 Å. At a charge of 0, with one unpaired electron and 72% of the atoms' spin on one Ti, it has 4 Ir at 2.57 to 2.64 Å and 6 Ti at 3.05 to 3.12 Å, where As had 4 Ir at 2.55 to 2.62 Å and 6 Ti at 3.01 to 3.06 Å.", "At a charge of 0, HSE06 leaves a force of 0.8 eV/Å, net of any in the perfect cell, on an atom, so that state might gain up to some tenths of an eV by relaxing.", "This method has missed carriers that trap themselves on low-spin Co in its oxides, so it may miss one on Ir here, and a level near a band edge may in truth be deeper. At a charge of −1 the extra electrons spread widely from each of the search's usual starting structures that settled in PBEsol, whose conduction band lies too low. So four distorted starting structures were relaxed again at a k-point where that band lies 0.20 eV higher. None gave a settled structure with those electrons localised in the gap. A DX centre isn't ruled out.", "The remaining notes are on the crystal's structure and ground state.", "The ground state's band edges weren't searched for again with spin–orbit coupling, so its gap with that may be too wide.", "Spin–orbit coupling narrows the gap in r²SCAN little, if at all. In our tests on such compounds of Pb, Bi or Po, that gap was typically 20 to 30% narrower than HSE06's, which may itself be too wide."], "on_the_method": {"known_error": "Twenty donors' levels were 0.13 eV from measured ones on average, but the eight deeper than 0.1 eV were 0.3 off and the worst 1.2."}}, "run_times": {"this_property": ["Our DFT code, r²SCAN single point (24 atoms, 24 k-points): 58 s on 4 vCPUs (Intel Xeon).", "Our DFT code, HSE06 single point with band energies (24 atoms, 48 k-points, bands at 1 k-point): 7.2 min on 32 vCPUs (Intel Xeon).", "Our DFT code, r²SCAN single point with band energies (24 atoms, 48 k-points, bands at 4 k-points): 12 s on 16 vCPUs (AMD EPYC).", "Our DFT code, r²SCAN DFPT Γ-point phonons, permittivity and Born charges with their ground state (24 atoms, 63 k-points, 250-point k-mesh for the density and further k-points of its own for the field's response): 12 min on 16 vCPUs (AMD EPYC).", "pydefect, finite-size charge corrections, 14 runs: 2 to 3 s each on 4 vCPUs (AMD EPYC), summing to 38 s.", "Its runs, timed or not, include those on the perfect crystal, and the semilocal search for the defect's structures."]}}